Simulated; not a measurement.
{"formula": "Li8PbO6", "space_group": "R-3", "property": "point defect", "of": {"defect": "Mg on Li's site", "site": ["Li", "6c", 0, 0, 0.3491]}, "method": {"name": "r²SCAN supercell at one k-point, searched from several starting structures in PBEsol, corrected for its size, and set against HSE06's band edges", "program": "VASP 6.6.1, with our DFT code for the band edges and the permittivity, and pydefect 0.10.1 for the correction"}, "notes": ["Only the nearest neighbours are listed, so longer bonds may be left out. In such a compound of Pb, HSE06's gap may be too wide as well as too narrow, and the levels' depths err with it. The edges' error also passes into the formation energies of charged states, and of those with a shallow or localised carrier.", "The remaining notes are on the crystal's structure and ground state.", "The gap in r²SCAN is typically 20 to 30% too narrow, by our tests."], "caution": "Some of these results are doubtful; see the notes after them.", "values": {"host_band_gap_eV": 4.08, "stable_charges": [1, 0], "further_charges_may_be_stable": true, "transition_levels": [{"charges": "+1/0", "above_valence_band_eV": null, "below_conduction_band_eV": null}], "formation_energy_with_fermi_level_at_valence_band_top_eV": {"+1": -1.87, "0": null, "-1": 5.51, "-2": 9.49, "-3": 13.47}, "formation_energy_with_fermi_level_in_mid_gap_eV": 0.17, "growth_for_these_energies": {"favours_the_defect": "most", "chemical_potentials_from_elements_at_0_K_eV": {"Mg": -4.54, "Li": -2.27}, "in_equilibrium_with": ["solid Li₂O from the Materials Project", "solid MgO from the Materials Project", "solid PbO from the Materials Project"]}, "unpaired_electrons": {"+1": 0, "0": 1}}, "structure": {"cell": {"a": 5.521, "c": 15.626}, "sites": [["Li", "6c", 0, 0, 0.3491], ["Li", "18f", 0.0199, 0.3712, 0.8787], ["Pb", "3a", 0, 0, 0], ["O", "18f", 0.0083, 0.3559, 0.7507]], "relaxed_in": "r²SCAN", "starting_structure": "a measured one from the Crystallography Open Database"}, "ground_state": {"method": "r²SCAN", "program": "our DFT code", "energy_above_hull_meV_per_atom": 0, "magnetic_order": "none"}, "notes_on_the_results": {"notes": ["Charges from +1 to −3 were calculated, in a supercell of 90 atoms whose images lie 9.9 Å apart. There, at one mean-value k-point, away from Γ, VASP relaxed 21 defect structures with PBEsol, and then, with r²SCAN, the best at each charge that the defect held. A relaxation stops, often at its first step in the second functional, once it is predicted to gain under 4 meV more in the first or 8 meV in the second, and that gain is counted. One that runs out of steps may have up to 50 meV left. The size correction (after Kumagai and Oba) uses a static permittivity of 11.9 to 12.2 by axis. Of two sites it is on the one that is lowest at a charge of +1, by 0.68 eV in PBEsol. Its other charges were started only there, and on another site its levels may differ.", "Aligned by the mean electrostatic potential, HSE06's valence-band top lies 0.76 eV below r²SCAN's, and its conduction-band bottom 0.23 eV above r²SCAN's, whose gap is 3.10 eV with the supercell's settings. These values leave out spin–orbit coupling, which widens the ground state's gap by 0.02 eV. Unless it is said below, a deep level stays put while those edges move, so its depth changes by that edge's shift.", "It isn't known whether the defect can turn negative.", "At a charge of +1, it has 6 O at 2.14 to 2.23 Å and 3 Li at 2.66 Å, where Li had 6 O at 2.12 to 2.49 Å and 3 Li at 2.48 Å. At a charge of 0 the defect has the localised electron. 29% of its orbital is on one Pb, with 60% in all on six O nearby. The Pb's 6 bonds to O, of 2.17 to 2.23 Å, lengthen by between 0.10 and 0.14 Å.", "The following capture's numbers are only for information, and aren't settled, since the energy of one of its two charges isn't. At a charge of 0 the defect can capture a hole from the valence-band top, which frees 2.96 eV. The atoms then move, by 1.7 amu^½ Å in mass-weighted distance, and give 1.17 eV to phonons, so the emission peaks at 1.79 eV. Of that relaxation, 0.39 eV is the correction for the cell's size, mostly for the ions' polarisation beyond it. The motion and its forces are only those within the cell. By the forces that set off that motion, the phonons' mean energy is 69 meV, and so the Huang–Rhys factor is 17. That makes the band 0.67 eV wide at half its height in the cold, and 0.72 eV at 300 K. The two states' parabolas cross 0.68 eV up, which is the classical barrier to capture without light. Any error in HSE06's gap passes into these energies.", "At a charge of 0 the electron is loosely trapped. In our tests such ones came out up to 1.1 eV deeper than in HSE06, so that charge's energy and levels aren't settled.", "These numbers aren't settled, and are only for information. With the Fermi level at the valence-band top, the formation energy came out at 1.09 eV at a charge of 0. A localised carrier's energy is from an orbital of the distorted cell without it, and moves with its band edge from r²SCAN to HSE06. Counted from the valence-band top, the runs put the level (+1/0) at 2.96 eV.", "O₂ is taken as no richer than at 1000 K and 1 bar, and all else is at 0 K. With the Fermi level less than 1.87 eV above the valence-band top its energy is below zero, so it would form until it had pushed the Fermi level back."], "on_the_method": {"known_error": "Twenty donors' levels were 0.15 eV from measured ones on average, but the seven deeper than 0.1 eV were 0.4 off and the worst 1.4; formation energies were 0.5 eV off for Schottky and Frenkel pairs, nearly all in halides, and a like calculation of neutral oxygen vacancies was 0.8 eV off."}}, "run_times": {"this_property": ["Our DFT code, r²SCAN single point (15 atoms, 4×4×4 k-mesh): 6 s on 4 vCPUs (AMD EPYC).", "Our DFT code, HSE06 single point with band energies (15 atoms, 50 k-points, bands at 2 k-points): 29 s on 16 vCPUs (AMD EPYC).", "Our DFT code, r²SCAN single point with band energies (15 atoms, 196 k-points, bands at 4 k-points): 7 s on 4 vCPUs (AMD EPYC).", "Our DFT code, r²SCAN DFPT Γ-point phonons, permittivity and Born charges with their ground state (15 atoms, 4×4×4 k-mesh, further k-points of its own for the field's response): 15 s on 16 vCPUs (AMD EPYC).", "pydefect, finite-size charge corrections, 29 runs: 2 to 3 s each on 4 vCPUs (Intel Xeon), summing to 67 s.", "Its runs, timed or not, include those on the perfect crystal, and any on an element, but not those behind its hull of competing phases."]}}